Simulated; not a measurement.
{"formula": "Cs2CeGe3O9", "space_group": "P6_3/m", "property": "relaxed structure and formation energy", "method": {"name": "r²SCAN", "program": "dft", "known_error": "On oxides and halides in our tests, it missed measured formation enthalpies by 0.07 eV per atom and volumes by 1% on average. Its competing phases and elements may have used any of our builds. Put on one zero, their energies agreed within 0.13 meV per atom in nine of ten, but about one magnetic run in fifty ended in another state."}, "notes": ["A learned potential took the relaxation's first steps, and DFT finished it. No distortion of lower symmetry was looked for, except any that an order of spins or orbitals brings, so the crystal may be unstable against one.", "The hull is built from a list of measured and predicted phases of these elements, in the same method. Most of those were relaxed by a learned potential and then loosely by DFT, which in a few left the potential's cell as it was.", "A label such as O1 counts that element's sites, in the structure's order.", "The formation energy is relative to bcc Cs, fcc Ce, diamond Ge and O₂ molecules.", "Our list of phases has no other structure of this formula, so none was compared.", "The gap in r²SCAN is typically 20 to 30% too narrow, by our tests."], "structure": {"cell": {"a": 7.529, "c": 11.065}, "sites": [["Cs", "4f", "1/3", "2/3", 0.0593], ["Ce", "2b", 0, 0, 0], ["Ge", "6h", 0.3872, 0.1368, 0.25], ["O", "6h", 0.4901, 0.4062, 0.25], ["O", "12i", 0.0334, 0.7747, 0.6163]], "relaxed_in": "r²SCAN", "before_relaxation": {"source": "a guess, made by putting other elements into another crystal's structure, and relaxing or resizing it with learned potentials", "space_group": "P6_3/m", "cell": {"a": 7.566, "c": 11.064}, "sites": [["Cs", "4f", "1/3", "2/3", 0.0583], ["Ce", "2b", 0, 0, 0], ["Ge", "6h", 0.388, 0.1399, 0.25], ["O", "6h", 0.4923, 0.4084, 0.25], ["O", "12i", 0.0397, 0.778, 0.6151]]}}, "values": {"formation_energy_eV_per_atom": -2.29, "energy_above_hull_meV_per_atom": 0, "cohesive_energy_eV_per_atom": 5.13, "band_gap_eV": 2.62, "gap_is_direct": true, "least_direct_gap_eV": 2.62, "density_g_per_cm3": 4.69, "volume_Å3_per_atom": 18.11, "magnetic_order": "none", "dimensions_of_bonding": 3, "is_polar": false, "nearest_neighbours_Å": {"Ge–O": 1.73, "Ce–O": 2.24, "Cs–O": 3.14}, "neighbours": {"Cs": "9 O (3 at 3.14, 3 at 3.37 and 3 at 3.46 Å) [3 more O at 3.81 Å]", "Ce": "6 O at 2.24 Å [CeO₆ octahedron]", "Ge": "4 O (2 at 1.73, 1 at 1.77 and 1 at 1.79 Å) [GeO₄ tetrahedron, angles 105 to 118°]", "O1": "2 Ge at 1.77 and 1.79 Å (131° apart) and 2 Cs at 3.46 Å", "O2": "1 Ge at 1.73 Å, 1 Ce at 2.24 Å and 2 Cs at 3.14 and 3.37 Å"}, "shortest_distances_of_other_pairs_Å": {"Ge–Ge": 3.24, "Ce–Ge": 3.77, "Cs–Ge": 3.9}, "lowest_mixture_of_other_formulas": [{"formula": "Cs4CeGe8O20", "space_group": "P2_1/c", "share_of_atoms": 0.66, "formation_energy_eV_per_atom": -2.081, "structure_is_by_analogy": true}, {"formula": "Cs4Ge3O8", "space_group": "P-1", "share_of_atoms": 0.2, "formation_energy_eV_per_atom": -1.919, "structure_is_by_analogy": true}, {"formula": "CeO2", "space_group": "Fm-3m", "share_of_atoms": 0.14, "formation_energy_eV_per_atom": -3.718, "structure_is_from": "the Materials Project"}], "energy_above_that_mixture_meV_per_atom": -12}, "notes_on_the_results": {"notes": ["Through its 6 O, Ce shares corners with 6 Ge. Through its 4 O, Ge shares corners with 2 Ce and 2 Ge (Ge–O–Ge 131°). That count leaves out Cs.", "The relaxed crystal is itself among the listed phases, one built by analogy with a form of Cs₂TiGe₃O₉.", "No moments survive from a start with parallel spins.", "The band gap is direct, at K. The conduction bands are as low at M, to within 0.01 eV."]}, "run_times": {"relaxation_and_ground_state": ["The learned potential PET-MAD, first guess at the structure, which DFT may not use (30 atoms): 13 s on 4 vCPUs (AMD EPYC).", "r²SCAN single point (30 atoms, 18 k-points, spin-polarised): 48 s on 4 vCPUs (Intel Xeon).", "r²SCAN single point (30 atoms, 100 k-points): 9 s on 16 vCPUs (AMD EPYC).", "r²SCAN relaxation (30 atoms, 18 k-points, 4 steps): 10 s on 16 vCPUs (Intel Xeon).", "r²SCAN single point with band energies, 2 runs (30 atoms, 18 k-points): 18 s (bands at 12 k-points) and 50 s (bands at 26 k-points) on 16 vCPUs (Intel Xeon).", "Together these used 27 vCPU-minutes."]}}